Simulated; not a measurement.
{"formula": "PtAsBr", "space_group": "P4_2/mmc", "property": "electric field gradients and quadrupole couplings", "method": {"name": "r²SCAN+rVV10", "program": "dft", "known_error": "In our tests on 74 crystals, 83 quadrupole couplings of various elements lay typically 10% from the measured ones, and within 25% four times in five, though small ones can be far off."}, "notes": ["The gradients are for atoms at rest. Vzz is the tensor's principal value of largest size. A coupling is the size of eQVzz/h, for the isotope's tabulated quadrupole moment Q (Stone, IAEA, INDC(NDS)-0833, 2021).", "Spin–orbit coupling is left out, which can move the gradients at and beside Pt. In our tests it moved some heavy elements' by next to nothing, and Bi's in Bi₂Se₃ by over half."], "caution": "Some of these results are doubtful; see the notes after them.", "structure": {"cell": {"a": 7.685, "c": 4.957}, "sites": [["Pt", "4j", 0.2513, 0, 0], ["As", "4l", 0.1957, 0, 0.5], ["Br", "4k", 0.2321, 0.5, 0.5]], "relaxed_in": "r²SCAN+rVV10", "starting_structure": "a calculated one, made by putting other elements into a structure from the Materials Project or the Crystallography Open Database and relaxing it with the learned potential PET-OMat"}, "values": {"sites": {"Pt": {"Vzz_1e21_V_per_m2": null}, "As": {"Vzz_1e21_V_per_m2": 2.36, "asymmetry": 0.05, "isotope": "75As", "quadrupole_coupling_size_MHz": 17.8, "highest_NQR_line_MHz": 8.89}, "Br": {"Vzz_1e21_V_per_m2": -30.5, "asymmetry": 0.51, "Vzz_axis": "along c", "isotope": "79Br", "quadrupole_coupling_size_MHz": 227, "highest_NQR_line_MHz": 119}}}, "ground_state": {"method": "r²SCAN+rVV10", "program": "dft", "energy_above_hull_meV_per_atom": 34, "magnetic_order": "none"}, "notes_on_the_results": {"notes": ["In 10²¹ V/m², Vzz comes out as +14.5 (asymmetry 0.77) at Pt. That isn't given as a value, since it's what is left of large parts that cancel, on which our codes have disagreed.", "By Löwdin's projections, Br's p orbital along the axis of Vzz holds 1.94 electrons, and the two across it 1.71 each on average. These counts move charge from anions to cations, so they compare only between sites with like neighbours, and to about 0.03 electron. In our tests such counts followed large changes of a gradient, but not always those of about 10%.", "At As, a coarser mesh of k-points may change the gradient by up to a quarter, or by 0.04 × 10²¹ V/m² where it is small."]}, "run_times": {"this_property": ["r²SCAN+rVV10 single point with electric field gradients (12 atoms, 648 k-points): 17 s on 16 vCPUs (Intel Xeon).", "r²SCAN+rVV10 single point with electric field gradients (12 atoms, 300 k-points): 33 s on 4 vCPUs (Intel Xeon).", "r²SCAN+rVV10 single point (12 atoms, 300 k-points): 60 s on 4 vCPUs (Intel Xeon).", "Together these used 11 vCPU-minutes."]}}